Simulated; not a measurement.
{"formula": "BiCrS2", "space_group": "P2/c", "property": "relaxed structure and formation energy", "method": {"name": "r²SCAN", "program": "our DFT code", "known_error": "On magnetic metals in our tests, it missed measured formation enthalpies by 0.08 eV per atom and volumes by 2% on average. Its competing phases and elements may have used any of our builds. Put on one zero, their energies agreed within 0.13 meV per atom in nine of ten, but about one magnetic run in fifty ended in another state."}, "notes": ["A learned potential took the relaxation's first steps, and DFT finished it. No distortion of lower symmetry was looked for, except any that an order of spins or orbitals brings, so the crystal may be unstable against one.", "The hull is built from a list of measured and predicted phases of these elements, in the same method. Most of those were relaxed by a learned potential and then loosely by DFT, which in a few left the potential's cell as it was.", "In our tests the cohesive energies of 22 transition metals missed by 0.4 eV per atom on average, and a compound carries its elements' errors in proportion.", "Without spin–orbit coupling, which lowers free atoms of Tl, Pb, Bi and Po, the cohesive energy is too high.", "The states at the Fermi level are averaged over about 0.1 eV.", "Without a U, r²SCAN can turn an insulating sulfide or selenide with moments into a metal, as r²SCAN did GaV₄S₈ in our tests, though most such metals had no gap in HSE06 either.", "r²SCAN can give a metal moments that are too large, or that the real one lacks, and can choose the wrong order."], "values": {"formation_energy_eV_per_atom": -0.761, "energy_above_hull_meV_per_atom": 0, "cohesive_energy_eV_per_atom": 3.68, "band_gap_eV": 0.0, "states_at_fermi_level_per_eV_per_atom": 0.12, "unenhanced_sommerfeld_coefficient_mJ_per_K2_per_mol_of_atoms": 0.28, "density_g_per_cm3": 6.14, "volume_Å3_per_atom": 21.98, "magnetic_order": "antiferromagnetic", "kind_of_order_is_decided_in_this_method": true, "net_moment_μB_per_formula_unit": 0.0, "formation_energy_with_spin_orbit_eV_per_atom": -0.742, "band_gap_with_spin_orbit_eV": 0.0, "states_at_fermi_level_with_spin_orbit_per_eV_per_atom": 0.14, "dimensions_of_bonding": 3, "is_polar": false, "nearest_neighbours_Å": {"Cr–S": 2.39, "Bi–S": 2.81}, "neighbours": {"Bi": "2 S at 2.81 Å (172° apart) and 2 Bi at 3.35 Å", "Cr": "6 S (2 at 2.39, 2 at 2.40 and 2 at 2.41 Å) [CrS₆ octahedron, angles 85 to 95°]", "S": "3 Cr (1 at 2.39, 1 at 2.40 and 1 at 2.41 Å) and 1 Bi at 2.81 Å"}, "shortest_distances_of_other_pairs_Å": {"Cr–Cr": 3.52}, "lowest_mixture_of_other_formulas": [{"formula": "Cr2S3", "space_group": "R-3", "share_of_atoms": 0.417, "formation_energy_eV_per_atom": -1.044, "structure_is_from": "the Materials Project"}, {"formula": "BiCrS3", "space_group": "Pnma", "share_of_atoms": 0.417, "formation_energy_eV_per_atom": -0.737, "structure_is_by_analogy": true}, {"formula": "Bi", "share_of_atoms": 0.167}], "energy_above_that_mixture_meV_per_atom": -18}, "structure": {"cell": {"a": 8.421, "b": 3.516, "c": 6.125, "beta": 104.18}, "sites": [["Bi", "2e", 0, 0.1932, 0.25], ["Cr", "2f", 0.5, 0.7495, 0.25], ["S", "4g", 0.3437, 0.2464, 0.3646]], "relaxed_in": "r²SCAN", "before_relaxation": {"source": "a calculated one from the Alexandria database", "space_group": "C2/m", "cell": {"a": 18.916, "b": 3.187, "c": 5.59, "beta": 95.45}, "sites": [["Bi", "4i", 0.0435, 0, 0.2713], ["Cr", "4i", 0.2466, 0, 0.8062], ["S", "4i", 0.1898, 0, 0.4013], ["S", "4i", 0.3343, 0, 0.1046]]}}, "notes_on_the_results": {"notes": ["The values with spin–orbit coupling rest on a further run, with no atom moved and the spins started along c. All the others leave it out. In our tests on six compounds, our DFT code and VASP differed by 0.01 eV per atom on average in the coupling's effect on the formation energy. The coupling's change in the states at the Fermi level is only rough, above all near a band's edge, since its tetrahedra aren't corrected for the bands' curvature.", "The crystal's relaxation began in space group C2/m with 8 atoms in the primitive cell, and didn't keep that symmetry.", "Through its 6 S, Cr shares edges with 6 Cr. That count leaves out Bi.", "The formation energy is relative to rhombohedral Bi, antiferromagnetic bcc Cr and orthorhombic S₈.", "Another structure of this formula, one from OQMD in space group R-3m, lies 3 meV per atom above the crystal, which counts as a tie, and has nearly the same volume."]}, "run_times": {"relaxation_and_ground_state": ["The learned potential PET-OMat, first guess at the structure, which DFT may not use (8 atoms): 9 s on 4 vCPUs (AMD EPYC).", "Our DFT code, r²SCAN single point, 10 runs (8 atoms): from 8 s (60 k-points, spin-polarised) to 21 s (200 k-points, spin-polarised, light settings) on 4 vCPUs, summing to 2.6 min.", "Our DFT code, r²SCAN single point, 33 runs (spin-polarised): from 7 s (8 atoms, 225 k-points, light settings) to 29 s (16 atoms, 320 k-points) on 16 vCPUs, summing to 7.2 min.", "Our DFT code, r²SCAN relaxation, 19 runs (spin-polarised): from 22 s (8 atoms, 240 k-points, 8 steps) to 2.1 min (16 atoms, 320 k-points, 6 steps) on 16 vCPUs, summing to 19 min.", "Our DFT code, r²SCAN single point, 14 runs (spin-polarised, light settings): from 23 s to 2.5 min (both of those: 8 atoms, 240 k-points) on 4 vCPUs (Intel Xeon), summing to 19 min.", "Our DFT code, r²SCAN single point, 4 runs (16 atoms, spin-polarised): from 77 s (288 k-points) to 7.1 min (648 k-points) on 16 vCPUs (Intel Xeon), summing to 16 min.", "Our DFT code, r²SCAN relaxation, 3 runs (16 atoms, spin-polarised): from 39 s (108 k-points, 8 steps) to 7.5 min (288 k-points, 6 steps) on 16 vCPUs (Intel Xeon), summing to 9.2 min.", "Our DFT code, r²SCAN single point with band energies (16 atoms, 288 k-points, bands at 322 k-points, spin-polarised): 79 s on 16 vCPUs (Intel Xeon).", "Our DFT code, r²SCAN single point with density of states (16 atoms, 64 k-points, 512-point k-mesh for the density of states, spin-polarised): 51 s on 16 vCPUs (Intel Xeon).", "Our DFT code, r²SCAN+SOC single point with density of states (16 atoms, 64 k-points, 512-point k-mesh for the density of states): 17 min on 16 vCPUs (Intel Xeon).", "Together these used 20 vCPU-hours."]}}